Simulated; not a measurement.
{"formula": "SrV2O6", "space_group": "Pnma", "property": "Seebeck coefficient against doping and temperature", "of": {"carriers": "electrons"}, "method": {"name": "Boltzmann equation at a constant relaxation time, on r²SCAN's bands with spin–orbit coupling", "program": "The DFT code and BoltzTraP2 26.3.1", "known_error": "In our only tests with gaps over 1 eV in r²SCAN, on three oxides and TiCoSb, whose gaps reach 2.2 eV, it fell short of all 14 measured coefficients, typically by a third. Our checks add no k-points between the lines that a note describes, so a value can occasionally be off by several times what they show, above all where many bands cross near an edge, as in a supercell."}, "notes": ["Each mass is that of one parabolic band with as many electrons and the same conductivity or Seebeck coefficient.", "While one sign of carrier conducts, the coefficient depends on how the relaxation time changes with energy, and not on its length. The second set of values has scattering in proportion to the density of states, which in doped crystals missed measurements by more, nearly always falling short, and sometimes had the wrong sign.", "Doping only moves the Fermi level in the static crystal's bands, which is crude at 10²¹ per cm³. Phonon drag and polarons are left out, and whether the crystal can be so doped or so heated isn't calculated.", "The remaining notes are on the crystal's structure and ground state.", "In our tests on thirteen oxides of pentavalent V, the gap in r²SCAN was from 13% narrower than the measured one to 30% wider, and more often wider."], "caution": "Some of these results are doubtful; see the notes after them.", "structure": {"cell": {"a": 9.688, "b": 3.645, "c": 12.72}, "sites": [["Sr", "4c", 0.1338, 0.25, 0.1175], ["V", "4c", 0.0025, 0.25, 0.6327], ["V", "4c", 0.2427, 0.25, 0.4065], ["O", "4c", 0.0336, 0.25, 0.4036], ["O", "4c", 0.171, 0.25, 0.6082], ["O", "4c", 0.2818, 0.25, 0.284], ["O", "4c", 0.308, 0.25, 0.9306], ["O", "4c", 0.3927, 0.25, 0.4749], ["O", "4c", 0.4744, 0.25, 0.7399]], "relaxed_in": "r²SCAN", "starting_structure": "a measured one from the Crystallography Open Database"}, "values": {"net_doping_per_cm3": [1e+18, 1e+19, 1e+20, 1e+21], "seebeck_coefficient_microvolt_per_K": {"300 K": [-824, -625, -427, -233], "600 K": [-876, -678, -479, -279], "900 K": [-889, -691, -492, -291]}, "seebeck_coefficient_with_scattering_by_density_of_states_microvolt_per_K": {"300 K": [-848, -650, -453, -265], "600 K": [-895, -696, -498, -296], "900 K": [-895, -696, -497, -295]}, "seebeck_coefficient_by_axis_microvolt_per_K": {"a": {"300 K": [-742, -543, -345, -152], "600 K": [-854, -656, -458, -268], "900 K": [-890, -691, -493, -296]}, "b": {"300 K": [-832, -634, -436, -240], "600 K": [-878, -680, -481, -280], "900 K": [-889, -691, -492, -291]}, "c": {"300 K": [-731, -532, -334, -130], "600 K": [-793, -594, -396, -200], "900 K": [-852, -654, -456, -263]}}, "conductivity_over_relaxation_time_1e18_per_ohm_m_s": {"300 K": [0.0028, 0.028, 0.28, 2.7], "600 K": [0.0031, 0.031, 0.31, 3.1], "900 K": [0.0031, 0.031, 0.31, 3.1]}, "conductivity_over_relaxation_time_by_axis_1e18_per_ohm_m_s": {"a": {"300 K": [0.0007, 0.007, 0.068, 0.54], "600 K": [0.0005, 0.005, 0.049, 0.47], "900 K": [0.00048, 0.0048, 0.048, 0.48]}, "b": {"300 K": [0.0075, 0.075, 0.75, 7.6], "600 K": [0.0086, 0.086, 0.87, 8.8], "900 K": [0.0087, 0.087, 0.88, 8.8]}, "c": {"300 K": [0.0001, 0.001, 0.0098, 0.078], "600 K": [5.1e-05, 0.00051, 0.005, 0.044], "900 K": [3.8e-05, 0.00038, 0.0038, 0.036]}}, "fermi_level_above_the_conduction_band_bottom_eV": {"300 K": [-0.19, -0.13, -0.07, 0.0], "600 K": [-0.42, -0.3, -0.18, -0.05], "900 K": [-0.65, -0.48, -0.3, -0.11]}, "conductivity_mass_in_electron_masses": {"300 K": [10, 10, 10, 10], "600 K": [9.2, 9.2, 9.2, 9.1], "900 K": [9.1, 9.1, 9.1, 9.1]}, "seebeck_mass_in_electron_masses": {"300 K": [13, 13, 13, 13], "600 K": [9.7, 9.7, 9.6, 9.3], "900 K": [7.1, 7.1, 7.1, 6.8]}, "highest_power_factor_over_relaxation_time_1e10_W_per_m_K2_s": {"300 K": 15, "600 K": 24, "900 K": 26}, "doping_at_that_power_factor_per_cm3": {"300 K": 1e+21, "600 K": 1e+21, "900 K": 1e+21}, "seebeck_coefficient_at_that_power_factor_microvolt_per_K": {"300 K": -233, "600 K": -279, "900 K": -291}, "gap_of_these_bands_eV": 3.09}, "ground_state": {"method": "r²SCAN", "program": "dft", "energy_above_hull_meV_per_atom": 0, "magnetic_order": "none"}, "notes_on_the_results": {"notes": ["The electrons are so heavy that they may hop rather than move in bands, which the calculation assumes.", "The bands have a gap of 3.09 eV, against a gap of 3.09 eV without spin–orbit coupling.", "The sums count the calculated bands' states within 1.2 eV of the band edges, with BoltzTraP2's limit on the Fermi function's argument (fd._FD_XMAX) set to 60. For the second set, our script finds the mean squared velocity at each energy in bins of 0.005 meV, on up to eight randomly shifted k-meshes.", "BoltzTraP2 interpolated the bands from 315 k-points that symmetry leaves distinct, and misses further points near the edges by about 3 meV. The crystal's lattice planes lie up to 12.7 Å apart, so each k-point near a band edge was put on a line of 16 across the zone, at right angles to those planes. As a check, the sums were repeated with lines of half as many, and with a Fourier series that is smoother from one line to the next, each time with other random shifts. That changes the given tables of Seebeck coefficients and conductivities by 4% or less, with a coefficient's size taken as at least 86 μV/K and at most 500.", "The values without an axis are for grains of all orientations side by side. It can conduct under 5% as well along c as it does at best, so the coefficient there is of little use.", "The highest power factor is sought among the dopings of 10¹⁷ to 10²¹ per cm³ that give the coefficient the carriers' own sign, and leave the Fermi level within 0.5 eV of the gap. At 300, 600 and 900 K it is still rising at one of those limits."]}, "run_times": {"this_property": ["r²SCAN+SOC single point with band energies, 4 runs (36 atoms, 20 k-points): from 47 s (bands at 24 k-points) to 11 min (bands at 129 k-points) on 16 vCPUs, summing to 18 min.", "BoltzTraP2, band interpolation and Boltzmann transport, 3 runs (36 atoms, 40 bands): from 15 s (175 irreducible k-points) to 27 s (315 irreducible k-points) on 4 vCPUs (AMD EPYC), summing to 68 s.", "Together these used 4.9 vCPU-hours."]}}